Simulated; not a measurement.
{"material": "amorphous Hf₀.₉Nd₀.₁O₁.₉₅ on 4H-SiC", "family": "amorphous insulators on GaN and silicon carbide", "design": {"channel": "4H-SiC", "host": "Hf", "guest": "Nd", "share": 0.1, "nitrogen": 0}, "what": "one cell of amorphous Hf₀.₉Nd₀.₁O₁.₉₅", "formula": "Hf32Nd4O70", "method": "Quenched from the melt with the learned potential PET-MAD, which also gave the vibrations, and relaxed with its cell in r²SCAN (our DFT code). The gap with vibrations is from one snapshot, so its difference from the gap at rest is noisy. A gap is at Γ. It passes over one filled level for every 20 anions, and up to as many empty ones that are spread over fewer than ten atoms. The optical permittivity is from r²SCAN in VASP.", "check_against_measurements": {"summary": "Barriers for holes were compared with 18 photoemission values from three groups, mostly of simple oxides on GaN. A change of insulator within one group's values was 0.63 eV off, against 1.03 eV for predicting no change, but among the metal oxides alone it was hardly better than predicting no change. Barriers for electrons failed the same check (1.6 eV off, no better than no change), and oxynitrides, the interface's own dipole and the other properties are unchecked.", "properties": {"barrier for holes": {"bar": "missed, with an error in a change of 0.63 eV, where 0.5 was allowed and predicting no change gives 1.03", "least_change_taken_as_resolved": "0.65 eV"}}, "failed": {"barrier for electrons": "an error in a change of 1.63 eV, against a bar of 0.50 and 1.60 for predicting no change"}}, "known_limit": "Against 12 measured cases on GaN and SiC, ten of this method's conduction edges were within about 0.8 eV, as often high as low. MgO's was about 3 eV too low, and that of an oxide of Al and Ti 1.5 eV too high. So a change in the barrier for electrons between insulators was no better than predicting none. Where our DFT code holds a lanthanide's 4f shell in the core, it uses pslibrary's PAW files with an added f projector. That projector was set by agreement with VASP, so a repeat in VASP isn't wholly independent.", "caveats": ["The learned potential treated Nd as La. DFT has Nd with its 4f shell in the core, so the edges leave out any 4f levels.", "By our own rule, a cell is partly crystallised if its cations' strongest Bragg peak is over half a perfect crystal's. Glassy ones have 0.15 to 0.4 of it, and some lie between.", "The hybrid's gaps of these glasses can miss those of real films by about 2 eV either way. Silica's is 9.9 eV against a measured 8.9 (Afanas'ev and Stesmans, 2000), and MgO's barriers on GaN are 2.3 eV for holes and 0.1 for electrons, against a measured 1.2 and 2.8 (Supardan and colleagues, 2019)."], "quench_ps": 13.8, "partly_crystallised": false, "density_g_cm3": 8.953, "optical_permittivity_zz": 4.157, "gap_ev": {"r2scan": 4.474, "hse06": 5.542, "dielectric_dependent_pbe0": 6.21, "dielectric_dependent_pbe0_with_vibrations": 6.062}, "cations": {"Hf": {"anions_around": 6.562, "median_bond_angstrom": 2.109}, "Nd": {"anions_around": 7.75, "median_bond_angstrom": 2.502}}, "largest_force_left_ev_angstrom": 0.048, "structure_from_learned_potential": {"lattice_angstrom": [[11.166, 0.0, 0.0], [0.0, 11.166, 0.0], [0.0, 0.0, 11.166]], "sites_fractional": [["O", 0.2735, 0.0568, 0.0685], ["O", 0.1137, 0.6252, 0.1384], ["O", 0.3177, 0.6116, 0.3028], ["O", 0.1102, 0.8752, 0.7021], ["O", 0.8277, 0.1506, 0.9121], ["O", 0.1769, 0.3954, 0.4287], ["Hf", 0.9665, 0.8368, 0.5984], ["Hf", 0.5716, 0.4403, 0.1296], ["Hf", 0.2899, 0.6094, 0.1214], ["Hf", 0.463, 0.7411, 0.9642], ["Hf", 0.1751, 0.718, 0.7629], ["Hf", 0.3407, 0.4273, 0.3466], ["Hf", 0.8976, 0.121, 0.1974], ["O", 0.7333, 0.1278, 0.3157], ["O", 0.3546, 0.4324, 0.1351], ["O", 0.6344, 0.795, 0.2653], ["Hf", 0.3907, 0.9625, 0.4336], ["O", 0.7343, 0.1536, 0.6084], ["O", 0.6111, 0.4697, 0.6544], ["Hf", 0.9937, 0.371, 0.4516], ["O", 0.036, 0.8398, 0.1815], ["O", 0.2732, 0.6058, 0.6558], ["Nd", 0.4752, 0.6494, 0.6386], ["Hf", 0.6694, 0.4641, 0.8362], ["O", 0.2268, 0.0638, 0.4179], ["O", 0.3692, 0.2552, 0.3072], ["O", 0.9559, 0.2284, 0.577], ["O", 0.0416, 0.6774, 0.6335], ["O", 0.9715, 0.4971, 0.3084], ["Nd", 0.515, 0.2495, 0.6287], ["Nd", 0.6025, 0.1372, 0.9525], ["Hf", 0.0047, 0.677, 0.2823], ["O", 0.6493, 0.7686, 0.0171], ["Hf", 0.1967, 0.1498, 0.9337], ["O", 0.8961, 0.0434, 0.7245], ["O", 0.1319, 0.7742, 0.9411], ["O", 0.0848, 0.0969, 0.2143], ["O", 0.5472, 0.0693, 0.7439], ["Hf", 0.8643, 0.4467, 0.1477], ["O", 0.6134, 0.6367, 0.4526], ["O", 0.9061, 0.992, 0.3264], ["O", 0.724, 0.4553, 0.2666], ["O", 0.6709, 0.2834, 0.8025], ["Hf", 0.0806, 0.9495, 0.3452], ["O", 0.9805, 0.4749, 0.0085], ["O", 0.0581, 0.2193, 0.8116], ["O", 0.0652, 0.0133, 0.9706], ["Hf", 0.5615, 0.1729, 0.3168], ["O", 0.5169, 0.0809, 0.4779], ["O", 0.394, 0.4586, 0.5149], ["Hf", 0.4089, 0.9501, 0.7706], ["O", 0.2648, 0.0445, 0.8076], ["O", 0.0499, 0.5863, 0.8287], ["Hf", 0.9994, 0.6592, 0.9904], ["O", 0.5745, 0.2611, 0.1499], ["O", 0.82, 0.9848, 0.0936], ["O", 0.3579, 0.7751, 0.7964], ["O", 0.5218, 0.4188, 0.9462], ["O", 0.231, 0.4169, 0.8], ["O", 0.0126, 0.9988, 0.5144], ["Hf", 0.2383, 0.4288, 0.6137], ["O", 0.7934, 0.6039, 0.7987], ["O", 0.7118, 0.9559, 0.8686], ["O", 0.2995, 0.2595, 0.627], ["O", 0.4469, 0.794, 0.4337], ["O", 0.874, 0.7953, 0.9622], ["Hf", 0.4968, 0.6769, 0.3053], ["Hf", 0.9112, 0.5578, 0.662], ["Hf", 0.6708, 0.4614, 0.4411], ["Hf", 0.7276, 0.7819, 0.4348], ["O", 0.4798, 0.9185, 0.935], ["O", 0.8473, 0.8367, 0.7368], ["Hf", 0.8512, 0.2238, 0.7453], ["Nd", 0.1577, 0.0977, 0.632], ["O", 0.5683, 0.6388, 0.8413], ["Hf", 0.778, 0.8103, 0.1359], ["O", 0.6044, 0.8282, 0.6913], ["Hf", 0.3397, 0.3933, 0.948], ["O", 0.7226, 0.4692, 0.0276], ["O", 0.3299, 0.5853, 0.9474], ["O", 0.8358, 0.6935, 0.5467], ["Hf", 0.0592, 0.3958, 0.8644], ["O", 0.3403, 0.9526, 0.6024], ["O", 0.7764, 0.9329, 0.5199], ["Hf", 0.2741, 0.1123, 0.2409], ["O", 0.8769, 0.2768, 0.1212], ["O", 0.9365, 0.2321, 0.3548], ["O", 0.3772, 0.2211, 0.9194], ["O", 0.0541, 0.4407, 0.6205], ["O", 0.0593, 0.7828, 0.4192], ["O", 0.515, 0.4893, 0.31], ["O", 0.4927, 0.6296, 0.1243], ["Hf", 0.7067, 0.9827, 0.6865], ["O", 0.8377, 0.4526, 0.5178], ["O", 0.3245, 0.7847, 0.0819], ["O", 0.4433, 0.041, 0.2648], ["Hf", 0.1763, 0.8968, 0.079], ["Hf", 0.8578, 0.1065, 0.4694], ["Hf", 0.8965, 0.9829, 0.9001], ["O", 0.8465, 0.7602, 0.3114], ["O", 0.8779, 0.6462, 0.1332], ["O", 0.8839, 0.4004, 0.7818], ["O", 0.1705, 0.3199, 0.9978], ["O", 0.2425, 0.9201, 0.257], ["O", 0.596, 0.3039, 0.4425], ["Hf", 0.7147, 0.7622, 0.8431]]}, "structure_after_r2scan": {"lattice_angstrom": [[10.932, 0.139, -0.118], [0.139, 11.267, -0.054], [-0.118, -0.054, 11.159]], "sites_fractional": [["O", 0.2732, 0.0549, 0.0714], ["O", 0.1104, 0.6206, 0.1381], ["O", 0.3126, 0.6146, 0.2996], ["O", 0.1157, 0.8698, 0.7094], ["O", 0.8273, 0.1489, 0.914], ["O", 0.1761, 0.3986, 0.4294], ["Hf", 0.9721, 0.8371, 0.6028], ["Hf", 0.5731, 0.4393, 0.1281], ["Hf", 0.2884, 0.6104, 0.1136], ["Hf", 0.4628, 0.7457, 0.9645], ["Hf", 0.1806, 0.7106, 0.7712], ["Hf", 0.337, 0.4328, 0.3439], ["Hf", 0.8911, 0.1213, 0.1977], ["O", 0.7329, 0.1319, 0.3154], ["O", 0.3556, 0.4358, 0.131], ["O", 0.6302, 0.7939, 0.2639], ["Hf", 0.3923, 0.9658, 0.4315], ["O", 0.7332, 0.1538, 0.6084], ["O", 0.6106, 0.4724, 0.6569], ["Hf", 0.992, 0.3692, 0.4539], ["O", 0.037, 0.8371, 0.1871], ["O", 0.281, 0.5976, 0.6644], ["Nd", 0.4795, 0.6472, 0.6378], ["Hf", 0.674, 0.4641, 0.8368], ["O", 0.224, 0.0719, 0.4172], ["O", 0.3642, 0.2606, 0.3004], ["O", 0.9585, 0.2266, 0.5796], ["O", 0.0456, 0.6748, 0.6368], ["O", 0.9736, 0.498, 0.3105], ["Nd", 0.523, 0.2506, 0.626], ["Nd", 0.5987, 0.138, 0.9467], ["Hf", 0.007, 0.6759, 0.285], ["O", 0.6475, 0.7718, 0.0167], ["Hf", 0.198, 0.1466, 0.9338], ["O", 0.895, 0.0402, 0.7257], ["O", 0.1279, 0.7703, 0.947], ["O", 0.0802, 0.0866, 0.2091], ["O", 0.5427, 0.0725, 0.7402], ["Hf", 0.8698, 0.4471, 0.149], ["O", 0.6125, 0.6349, 0.4515], ["O", 0.9058, 0.993, 0.3271], ["O", 0.7256, 0.4495, 0.2651], ["O", 0.6671, 0.2829, 0.8013], ["Hf", 0.0819, 0.9461, 0.3494], ["O", 0.979, 0.4735, 0.006], ["O", 0.0559, 0.2168, 0.8101], ["O", 0.0672, 0.0109, 0.9674], ["Hf", 0.5572, 0.1767, 0.314], ["O", 0.5192, 0.0828, 0.4777], ["O", 0.3973, 0.461, 0.5108], ["Hf", 0.4112, 0.9475, 0.7641], ["O", 0.2677, 0.0487, 0.804], ["O", 0.0522, 0.5809, 0.8291], ["Hf", 0.994, 0.656, 0.9885], ["O", 0.5756, 0.2603, 0.1458], ["O", 0.8131, 0.9867, 0.0939], ["O", 0.3607, 0.7753, 0.7946], ["O", 0.5226, 0.4206, 0.942], ["O", 0.233, 0.4073, 0.798], ["O", 0.0164, 0.9972, 0.5185], ["Hf", 0.2426, 0.4274, 0.6125], ["O", 0.7996, 0.6076, 0.8057], ["O", 0.7077, 0.9575, 0.8661], ["O", 0.306, 0.2586, 0.6225], ["O", 0.454, 0.7982, 0.4354], ["O", 0.8717, 0.7984, 0.9658], ["Hf", 0.493, 0.6783, 0.3034], ["Hf", 0.9119, 0.5607, 0.6633], ["Hf", 0.667, 0.4598, 0.4363], ["Hf", 0.723, 0.782, 0.4372], ["O", 0.4766, 0.9211, 0.9334], ["O", 0.848, 0.8366, 0.7391], ["Hf", 0.8522, 0.2214, 0.7487], ["Nd", 0.1626, 0.1017, 0.6296], ["O", 0.5689, 0.6408, 0.8395], ["Hf", 0.777, 0.813, 0.1396], ["O", 0.5977, 0.8318, 0.6888], ["Hf", 0.3413, 0.3895, 0.9473], ["O", 0.7247, 0.4703, 0.0281], ["O", 0.3181, 0.5854, 0.9397], ["O", 0.8344, 0.6947, 0.5502], ["Hf", 0.0586, 0.3938, 0.8622], ["O", 0.3346, 0.956, 0.5972], ["O", 0.7763, 0.9328, 0.5189], ["Hf", 0.2684, 0.1162, 0.2422], ["O", 0.8868, 0.2785, 0.1248], ["O", 0.9388, 0.2293, 0.3581], ["O", 0.3837, 0.2174, 0.9253], ["O", 0.0542, 0.4376, 0.6238], ["O", 0.0641, 0.7816, 0.4232], ["O", 0.514, 0.4907, 0.3068], ["O", 0.4935, 0.6275, 0.1213], ["Hf", 0.7043, 0.9839, 0.6834], ["O", 0.8367, 0.4558, 0.5159], ["O", 0.3254, 0.7851, 0.0849], ["O", 0.4419, 0.0453, 0.2644], ["Hf", 0.1732, 0.8984, 0.0836], ["Hf", 0.8591, 0.1064, 0.4706], ["Hf", 0.895, 0.9797, 0.9004], ["O", 0.8463, 0.7626, 0.3162], ["O", 0.8754, 0.6477, 0.1349], ["O", 0.8768, 0.4001, 0.7811], ["O", 0.1713, 0.3172, 0.997], ["O", 0.2483, 0.9212, 0.263], ["O", 0.5936, 0.3045, 0.4407], ["Hf", 0.7129, 0.7653, 0.8428]]}, "run_times": ["r²SCAN and HSE06 on the channel's crystal in our DFT code (8 atoms): 8 s on 16 vCPUs (Intel Xeon).", "melt, quench and vibrations of the glass with PET-MAD, 6 runs (106 atoms): 1,720 to 1,969 s each on 4 vCPUs (AMD EPYC).", "r²SCAN relaxation of the glass in our DFT code, 6 runs (106 atoms): 198 to 349 s each on 16 vCPUs (AMD EPYC, Intel Xeon).", "levels of the glass in our DFT code, once with HSE06 and twice with dielectric-dependent PBE0, 6 runs (106 atoms): 651 to 879 s each on 16 vCPUs (AMD EPYC, Intel Xeon).", "melt and quench of the insulator on the channel with PET-MAD, 10 runs (286 atoms): 740 to 1,681 s each on 16 vCPUs (AMD EPYC, Intel Xeon).", "r²SCAN relaxation of the stack in our DFT code, 10 runs (382 atoms): 349 to 724 s each on 16 vCPUs (AMD EPYC, Intel Xeon)."]}